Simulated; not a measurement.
{"formula": "Y2Mg3Cu2", "space_group": "C2/m", "property": "optical response and colour of a metal", "method": {"name": "r²SCAN", "program": "dft", "known_error": "In our tests on 21 metals, its reflectance near 633 nm missed the measured one by 4 percentage points in the median, but by 19 to 28 in copper, TiN and AuAl₂, and in an earlier test by 38 in VN."}, "notes": ["The spectrum is that of independent particles, without local fields or spin–orbit coupling. The free electrons' damping isn't calculated, but taken as 0.1 eV. The transitions between bands are smeared by 0.1 eV, and their lifetimes, which would smooth peaks and dips, are left out.", "A reflectance is a flat surface's at normal incidence, and the colour is that of its mirror reflection in daylight. They and ε are means over polarisations. The film is free-standing and has that mean ε, and the sunlight is AM1.5G. The sphere is far smaller than the wavelength, and a value for a range is a mean over photon energy.", "r²SCAN puts the filled d bands of Cu too high, so any transitions from them begin too low, in a true metal by some tenths of an eV.", "The lowest plasmon is taken as the first energy at which ε₁ rises through zero with an ε₂ under 2, or under 5 if that zero is sharp. The strongest peak of energy loss can lie far higher. Over 8 eV ε₁ often grazes zero, so the plasmon can be many eV wide, and another zero could have counted. Its energy hasn't been tested against measurement."], "structure": {"cell": {"a": 10.234, "b": 4.083, "c": 7.367, "beta": 96.68}, "sites": [["Y", "4i", 0.3717, 0, 0.6401], ["Mg", "2a", 0, 0, 0], ["Mg", "4i", 0.3176, 0, 0.1422], ["Cu", "4i", 0.0804, 0, 0.6407]], "relaxed_in": "r²SCAN", "starting_structure": "a calculated one from the Alexandria database"}, "values": {"unscreened_plasma_energy_of_free_electrons_eV": 4.46, "least_unscreened_plasma_energy_over_polarisations_eV": 3.9, "polarisation_of_plasmon_and_onset": "in the direction in which the crystal conducts best", "lowest_plasmon_eV": 12.02, "interband_onset_eV": null, "reflectance_percent": {"450 nm": 60, "550 nm": 59, "633 nm": 63, "650 nm": 64}, "permittivity_at_633_nm": {"ε1": -8.7, "ε2": 12}, "interband_ε2": {"0.5 eV": 101, "0.75 eV": 60, "1 eV": 36, "1.25 eV": 22, "1.5 eV": 15, "2 eV": 11, "3 eV": 6.3, "5 eV": 4.5}, "plasmonic_quality_−ε1/ε2_at_633_nm": 0.76, "colour_CIELAB": {"L*": 82, "a*": 1, "b*": 1, "C*": 1}, "sunlight_absorbed_by_an_opaque_piece_percent": 31, "daylight_through_a_10_nm_film_percent": 34, "width_of_hyperbolic_range_eV": 0.0, "absorption_of_a_small_sphere_in_water_um2_per_um3": {"400 to 700 nm": 26, "700 to 1350 nm": 4.9}, "mean_interband_ε2_from_800_to_2500_nm": 42}, "ground_state": {"method": "r²SCAN", "program": "dft", "energy_above_hull_meV_per_atom": 21, "magnetic_order": "none"}, "notes_on_the_results": {"notes": ["The free electrons' plasma energy is 4.46 eV (5.1 along b, 4.3 at 33° from a and 3.9 at 39° from c). The plasmon is given for light polarised in the direction in which the crystal conducts best. With the transitions between bands, the lowest plasmon lies at 12.02 eV, where that polarisation's ε₁ rises through zero and ε₂, with the free electrons' part, is 0.43.", "Up to 8 eV, the mean ε₂ of the transitions between bands has a local peak of 8.3 at 3.4 eV. For light polarised in the direction in which the crystal conducts best, the ε₂ of the transitions between bands is already over 1 at 0.3 eV, the lowest energy that is looked at, so no onset is given. A clear window, in which it stays under 1 just above the plasmon, is looked for only where the plasmon lies under 5 eV.", "At 633 nm, by axis, ε is −12 + 14i nearly perpendicular to the bc plane, −11 + 10i along b and −2.8 + 11i at 3° from c. Depending on the polarisation, the reflectance runs from 50 to 70%, a contrast of 20 points.", "The absorption of a small sphere of it in water has no strong, clear peak between 0.5 and 5 eV, but rises to 120 μm² per μm³ by 5 eV. The sphere's plasmon needs ε₁ near −3.5 and a small ε₂.", "From 3.09 eV to 3.34 eV, ε₁ is negative for one polarisation and positive for another. But to count as hyperbolic it has to be larger in size than ε₂ in both, and no such range is 0.05 eV wide. Within that stretch it comes nearest at 3.20 eV, where ε is −4.5 + 6.3i at 19° from a and 0.60 + 9.4i at 12° from c."]}, "run_times": {"this_property": ["r²SCAN single point with independent-particle optics (7 atoms, 432 k-points, 216-point k-mesh for the optics, 101 bands, k·p interpolation between the k-points): 81 s on 4 vCPUs (AMD EPYC)."]}}